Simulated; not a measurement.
{"formula": "CaMg2Bi2", "space_group": "P-3m1", "property": "phonon spectrum", "method": {"name": "harmonic phonons by finite displacements in r²SCAN+rVV10", "program": "The DFT code for the forces and phonopy 4.13 for the interpolation, with our own scripts for the force constants and sums", "known_error": "In our tests of r²SCAN on insulators without moments, the highest optical frequency at Γ, without any longitudinal shift, was typically 1.3% from the measured one (91 crystals) and the entropy at 298 K 1.2% (62), with nine in ten within about 6 and 4%, but one soft polar mode was 30% too low."}, "notes": ["The force constants are from frozen waves at 8 distinct wavevectors, on a superlattice that is at least 15 Å across.", "The LO–TO splitting is from Born charges and ε∞ found by perturbation theory with r²SCAN.", "The optical frequencies at Γ are without the shift of the longitudinal modes.", "The sums over the modes are given whether or not the crystal survives to each temperature, and leave out anharmonicity and thermal expansion.", "An instability between the calculated wavevectors could be missed, as could a weak one to a uniform strain.", "The Debye temperature is that of a Debye spectrum with the same mean frequency, and can lie far from the usual one, which rests on the sound waves.", "The dispersion's lines are in the reciprocal axes of the conventional cell, and run from Γ up to the wave that doubles the primitive cell. A point with * is interpolated, which is least sure for the lowest branches, and can make a real mode imaginary. At ζ = 0 the longitudinal modes have their shift for that direction.", "The vibrations are calculated without spin–orbit coupling, which can shift them with such heavy atoms.", "The remaining notes are on the crystal's structure and ground state.", "The ground state's two gaps alone don't show whether spin–orbit coupling has inverted the bands.", "Without spin–orbit coupling, the gap in r²SCAN+rVV10 of a compound of Pb, Bi or Po can be far wider than the real one, as it is in PbTe and Bi₂Te₃.", "With spin–orbit coupling a gap in r²SCAN+rVV10 is usually too narrow, unless the bands are inverted, so it needn't be nearer the real one than the gap without."], "structure": {"cell": {"a": 4.735, "c": 7.652}, "sites": [["Ca", "1a", 0, 0, 0], ["Mg", "2d", "1/3", "2/3", 0.3715], ["Bi", "2d", "1/3", "2/3", 0.7591]], "relaxed_in": "r²SCAN+rVV10", "starting_structure": "a measured one from the Crystallography Open Database"}, "values": {"has_imaginary_modes": false, "highest_frequency_cm-1": 276, "optical_frequencies_at_gamma_cm-1": [60, 60, 88, 136, 136, 148, 205, 205, 211, 225, 225, 242], "highest_longitudinal_frequency_at_gamma_cm-1": 248, "frequencies_at_zone_boundary_cm-1": {"L": [39, 43, 68, 68, 77, 92, 132, 132, 151, 186, 192, 196, 222, 245, 276], "A": [42, 42, 43, 43, 58, 77, 136, 136, 176, 205, 205, 221, 225, 225, 243], "M": [47, 56, 59, 63, 80, 88, 135, 136, 151, 183, 195, 198, 223, 249, 257]}, "dispersion_cm-1": {"(ζ, 0, 0)": {"ζ = 0": [0, 0, 0, 60, 60, 88, 136, 147, 148, 205, 211, 225, 225, 233, 242], "ζ = 1/8*": [20, 22, 37, 61, 65, 86, 135, 146, 149, 203, 205, 215, 224, 237, 244], "ζ = 1/4": [35, 41, 62, 64, 71, 81, 134, 140, 151, 192, 199, 200, 223, 245, 249], "ζ = 3/8*": [43, 55, 59, 65, 78, 85, 135, 135, 151, 184, 195, 198, 223, 249, 254], "ζ = 1/2": [47, 56, 59, 63, 80, 88, 135, 136, 151, 183, 195, 198, 223, 249, 257]}, "(ζ, ζ, 0)": {"ζ = 0": [0, 0, 0, 60, 60, 88, 136, 147, 148, 205, 211, 225, 225, 233, 242], "ζ = 1/6*": [40, 50, 65, 67, 70, 81, 133, 141, 150, 191, 193, 202, 225, 243, 248], "ζ = 1/4": [51, 58, 61, 76, 78, 87, 132, 137, 148, 186, 188, 196, 227, 244, 246], "ζ = 1/3*": [55, 58, 58, 81, 88, 88, 130, 141, 141, 186, 186, 192, 226, 244, 244], "ζ = 1/2": [47, 56, 59, 63, 80, 88, 135, 136, 151, 183, 195, 198, 223, 249, 257]}, "(0, 0, ζ)": {"ζ = 0": [0, 0, 0, 60, 60, 88, 136, 136, 184, 205, 205, 211, 225, 225, 248], "ζ = 1/8*": [12, 12, 19, 59, 59, 88, 136, 136, 182, 205, 205, 213, 225, 225, 248], "ζ = 1/4*": [23, 23, 36, 55, 55, 85, 136, 136, 179, 205, 205, 216, 225, 225, 246], "ζ = 3/8*": [33, 33, 50, 50, 51, 80, 136, 136, 177, 205, 205, 220, 225, 225, 244], "ζ = 1/2": [42, 42, 43, 43, 58, 77, 136, 136, 176, 205, 205, 221, 225, 225, 243]}}, "density_of_states": {"bin_width_cm-1": 20, "percent_of_modes": [0, 3, 15, 14, 8, 0, 11, 8, 0, 16, 4, 8, 10, 2]}, "mean_frequency_cm-1": 140, "mean_frequency_by_element_cm-1": {"Ca": 138, "Mg": 207, "Bi": 75}, "debye_temperature_of_the_mean_frequency_K": 269, "widest_gap_cm-1": 38, "branch_groups": [{"branches": 6, "range_cm-1": [0, 92], "kinetic_energy_percent": {"Bi": 90}}, {"branches": 9, "range_cm-1": [130, 276], "kinetic_energy_percent": {"Mg": 63, "Ca": 30}}], "zero_point_energy_meV_per_atom": 26.1, "vibrational_free_energy_meV_per_atom": {"50 K": 25, "100 K": 19, "200 K": -5, "298 K": -41, "600 K": -194, "1000 K": -456}, "vibrational_entropy_J_per_K_mol_atoms": {"50 K": 6.4, "100 K": 15.9, "200 K": 30.1, "298 K": 39.4, "600 K": 56.4, "1000 K": 69.0}, "isochoric_heat_capacity_J_per_K_mol_atoms": {"50 K": 9.9, "100 K": 17.6, "200 K": 22.5, "298 K": 23.8, "600 K": 24.7, "1000 K": 24.8}, "isochoric_specific_heat_at_298_K_J_per_g_K": 0.235, "mean_on_site_force_constant_N_per_m": {"Ca": 47, "Mg": 64, "Bi": 89}, "rms_displacement_along_one_axis_at_298_K_Å": {"Ca": 0.119, "Mg": 0.117, "Bi": 0.102}, "rms_displacement_along_one_axis_at_0_K_Å": {"Ca": 0.058, "Mg": 0.062, "Bi": 0.036}, "rms_displacement_by_axis_at_298_K_Å": {"Ca": {"c": 0.117, "perpendicular to c": 0.121}, "Mg": {"c": 0.118, "perpendicular to c": 0.117}, "Bi": {"c": 0.104, "perpendicular to c": 0.102}}}, "ground_state": {"method": "r²SCAN+rVV10", "program": "dft", "energy_above_hull_meV_per_atom": 0, "magnetic_order": "none"}, "notes_on_the_results": {"notes": ["The zone's boundary is listed only where a wave doubles the cell. The softest mode there has 86% of its kinetic energy on Bi, and moves the atoms mostly perpendicular to c."]}, "run_times": {"this_property": ["r²SCAN+rVV10 single point, 7 runs (5 atoms, 192 k-points): 10 to 33 s each on 4 vCPUs, summing to 2.8 min.", "r²SCAN+rVV10 single point, 34 runs: from 11 s (10 atoms, 96 k-points) to 33 s (20 atoms, 48 k-points) on 16 vCPUs (AMD EPYC), summing to 11 min.", "r²SCAN DFPT permittivity and Born charges with their ground state (5 atoms, 196 k-points, further k-points of its own for the field's response): 2.6 min on 16 vCPUs (Intel Xeon).", "phonopy, phonon spectrum and thermal properties from given force constants (5 atoms): 3 s on 4 vCPUs (AMD EPYC).", "phonopy, phonon density of states from given force constants (5 atoms): 3 s on 4 vCPUs (AMD EPYC).", "phonopy, phonon dispersion from given force constants (5 atoms): 3 s on 4 vCPUs (AMD EPYC).", "Together these used 3.8 vCPU-hours."]}}